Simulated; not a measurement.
{"formula": "FeNi3", "space_group": "Pm-3m", "property": "the elastic constants, and the bulk, shear and Young's moduli", "method": {"name": "small strains, starting from the crystal as relaxed in BEEF-vdW", "program": "VASP 6.6.1", "run_in": "BEEF-vdW", "as_run": ["VASP strained the relaxed crystal, in BEEF-vdW."], "in_general": "The cell is strained slightly along each independent direction, its atoms are relaxed, and the elastic constants are read from the stresses, in the ground state's own method and magnetic order. The moduli are Hill's means for a dense polycrystal at 0 K. They say how a perfect crystal gives at first, and nothing of when it yields or breaks. Our DFT code, VASP or ABINIT gives the forces and stresses, and our own scripts fit the constants to them. Outside our DFT code they also relax the atoms, and they correct VASP's stress for its cutoff."}, "notes": ["VASP strained the relaxed crystal, in BEEF-vdW."], "values": {"bulk_modulus_in_GPa": 180, "shear_modulus_in_GPa": 91, "Young's_modulus_in_GPa": 234}, "structure": {"cell": {"a": 3.57}, "sites": [["Fe", "1a", 0, 0, 0], ["Ni", "3c", 0, 0.5, 0.5]], "relaxed_in": "BEEF-vdW", "starting_structure": "a measured one from the Crystallography Open Database"}, "notes_on_the_results": {"notes": ["Elastic constants in GPa (atoms relaxed under strains of about 2%): C₁₁ = 259, C₁₂ = 141, C₄₄ = 123.", "A polycrystal, by Hill's mean: bulk modulus 180 GPa, shear modulus 91.3 GPa, Young's modulus 234 GPa, Poisson's ratio 0.28."]}, "run_times": {"this_calculation": ["The learned potential PET-OMat, finite-difference Hessian to precondition DFT's relaxation, 3 runs (4 atoms): 1 s each on 4 vCPUs (AMD EPYC), summing to 3 s.", "VASP, BEEF-vdW relaxation in a fixed cell for the elastic constants, 3 runs (4 atoms, 21×21×21 k-mesh, spin-polarised, 1 step): 2.3 to 14 min each on 16 vCPUs, summing to 30 min.", "Together these used 7.9 vCPU-hours."]}}